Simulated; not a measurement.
{"material": "amorphous Al₀.₇Ga₀.₃O₁.₅ on monolayer WSe₂", "family": "amorphous insulators on monolayer channels", "design": {"channel": "WSe2", "host": "Al", "guest": "Ga", "share": 0.3, "nitrogen": 0}, "what": "one periodic stack of amorphous Al₀.₇Ga₀.₃O₁.₅ and monolayer WSe₂, with two interfaces", "formula": "Al42Ga18W12H8O94Se24", "method": "A stack is periodic, with one perfect trigonal prismatic sheet of 12 formula units between the two faces of a film of the insulator. The film was melted and quenched alone by the learned potential PET-MAD, with every mass set to 25 u, and four hydrogens on each face, which extra anions balance (two H₂O in an oxide). Restraints kept it within 21 Å, the anions apart, and each hydrogen on an anion near its face. That potential, with D3's dispersion, laid the sheet on the film and set the stack's height. Then r²SCAN+rVV10 relaxed its atoms for up to about eight steps at Γ, and r²SCAN at one other k-point lined up the sheet and the film's middle by the potentials at their atoms. The insulator's edges are medians over 6 cells of the glass alone, which PET-MAD quenched and r²SCAN relaxed. They are from PBE0 with 1/ε∞ of exact exchange, in one snapshot of PET-MAD's zero-point and 300 K vibrations. The sheet is cut from the 2H crystal, as r²SCAN+rVV10 relaxes that. Its edges are the free sheet's in HSE06, each moved as spin–orbit coupling moves r²SCAN's. The code is our DFT code, but for the crystal, the spin–orbit shifts and the glass's ε∞, which are VASP's.", "check_against_measurements": {"summary": "This method failed its check, against 20 barriers for holes by photoemission on MoS₂ and WS₂ of one or more layers. A change of insulator was 1.31 eV off (root mean square), where 0.5 was allowed and predicting no change gives 1.28. The values were 1.0 eV off, and the worst, one each of TiO₂ and ZnO, 2.5 eV. Three changes of channel on silica were 0.95 eV off, against 0.57. Six conduction edges by internal photoemission were from 0.4 eV too low to 1.4 eV too high. These figures are from before hydrogen was tethered to the anions in the melt. The channel's gap, which the barrier for electrons subtracts, is unchecked, as are the density, the permittivity and the bonds.", "properties": {}}, "caveats": ["The barriers rest on the dipoles of the film's faces, which the potential and the assumed amount of hydrogen set, and the standard errors leave that out. The potential feels no long-range field, and nothing keeps a film unpolarised. So a stack's barriers are for the film's middle, between faces whose own can differ by 2 eV. An insulator that is grown on a sheet may meet it quite differently, and its screening of the sheet's gap isn't included.", "A stack has a gap if r²SCAN gives it over 0.3 eV at its one k-point. The others are averaged in, and the mean is unsound if they are the majority.", "By our own rule, a cell is partly crystallised if its cations' strongest Bragg peak is over half a perfect crystal's. Glassy ones have 0.15 to 0.4 of it, and some lie between.", "The hybrid's gaps of these glasses can miss those of real films by about 2 eV either way. Silica's is 9.9 eV against a measured 8.9 (Afanas'ev and Stesmans, 2000).", "The quick quench leaves defects in some films, such as molecules of water, or silicon with under four anions."], "this_stack": {"electron_barrier_ev": 0.791, "hole_barrier_ev": 3.654, "r2scan_gap_at_one_k_point_ev": 2.219}, "mean_of_all_stacks": {"electron_barrier_ev": 0.31, "hole_barrier_ev": 4.136, "percent_with_a_gap": 100.0}, "partly_crystallised": false, "strongest_bragg_peak_of_the_cations": 0.193, "closest_pair_across_without_hydrogen": {"atoms": "Se–O", "angstrom": 2.76}, "hydrogens_on_no_anion": 0, "oxygens_with_two_or_more_hydrogens": 1, "quench_ps": 14.4, "structure_from_learned_potential": {"lattice_angstrom": [[11.424, 0.0, 0.0], [-5.712, 9.894, 0.0], [0.0, 0.0, 25.754]], "sites_fractional": [["W", 0.1878, 0.6553, 0.077], ["Se", 0.8565, 0.3241, 0.012], ["Se", 0.8542, 0.322, 0.1413], ["W", 0.354, 0.9873, 0.076], ["Se", 0.022, 0.6563, 0.0123], ["Se", 0.0218, 0.6556, 0.142], ["W", 0.1896, 0.1563, 0.0771], ["Se", 0.8557, 0.8225, 0.0127], ["Se", 0.8562, 0.823, 0.1421], ["W", 0.3553, 0.4895, 0.0771], ["Se", 0.0227, 0.1556, 0.0132], ["Se", 0.0222, 0.1564, 0.1417], ["W", 0.5218, 0.8222, 0.0767], ["Se", 0.1888, 0.4887, 0.0124], ["Se", 0.188, 0.4891, 0.1417], ["W", 0.523, 0.3234, 0.0774], ["Se", 0.1878, 0.9893, 0.0121], ["Se", 0.1899, 0.9896, 0.1414], ["W", 0.6895, 0.6565, 0.0774], ["Se", 0.3574, 0.3235, 0.0133], ["Se", 0.3555, 0.323, 0.1415], ["W", 0.8555, 0.9887, 0.0773], ["Se", 0.5226, 0.6555, 0.0126], ["Se", 0.5219, 0.6565, 0.1416], ["W", 0.6903, 0.1556, 0.0759], ["Se", 0.3544, 0.8206, 0.012], ["Se", 0.3552, 0.8226, 0.1412], ["W", 0.8557, 0.4901, 0.077], ["Se", 0.5217, 0.1572, 0.0125], ["Se", 0.5228, 0.1525, 0.1391], ["W", 0.022, 0.8221, 0.0772], ["Se", 0.6886, 0.4899, 0.0126], ["Se", 0.6897, 0.4897, 0.1418], ["W", 0.0218, 0.323, 0.0771], ["Se", 0.6895, 0.9878, 0.0121], ["Se", 0.6886, 0.9898, 0.1412], ["O", 0.5182, 0.0144, 0.9067], ["Al", 0.4476, 0.1572, 0.7244], ["Al", 0.1862, 0.8618, 0.4707], ["Al", 0.2566, 0.597, 0.7183], ["Al", 0.4182, 0.0416, 0.3345], ["Al", 0.9683, 0.1734, 0.6613], ["O", 0.8135, 0.9988, 0.8187], ["Al", 0.1259, 0.0297, 0.3314], ["O", 0.3223, 0.3201, 0.8107], ["O", 0.044, 0.8647, 0.6903], ["Al", 0.1767, 0.2807, 0.3745], ["Al", 0.4655, 0.43, 0.4489], ["O", 0.7877, 0.4057, 0.546], ["Ga", 0.8832, 0.5068, 0.6108], ["O", 0.7942, 0.6189, 0.7105], ["Ga", 0.0367, 0.108, 0.57], ["Ga", 0.2548, 0.8704, 0.7788], ["O", 0.1077, 0.7158, 0.516], ["O", 0.8876, 0.1769, 0.9004], ["O", 0.5421, 0.6633, 0.5751], ["O", 0.3287, 0.711, 0.567], ["O", 0.1095, 0.108, 0.3903], ["O", 0.919, 0.4445, 0.4496], ["Ga", 0.8793, 0.6605, 0.7759], ["Al", 0.3771, 0.2443, 0.6163], ["Al", 0.7689, 0.2006, 0.2942], ["Al", 0.57, 0.148, 0.5607], ["O", 0.791, 0.3596, 0.3171], ["O", 0.1654, 0.5136, 0.4937], ["O", 0.1263, 0.369, 0.4156], ["O", 0.34, 0.6548, 0.4005], ["Al", 0.9597, 0.138, 0.2881], ["O", 0.2881, 0.4809, 0.7534], ["O", 0.864, 0.6567, 0.4627], ["O", 0.0417, 0.0759, 0.6441], ["O", 0.7273, 0.1905, 0.4068], ["O", 0.6618, 0.7641, 0.4688], ["O", 0.3884, 0.942, 0.8254], ["O", 0.0497, 0.0823, 0.7523], ["O", 0.8437, 0.6575, 0.2691], ["O", 0.8652, 0.2412, 0.5037], ["Al", 0.4927, 0.4809, 0.3446], ["Al", 0.0086, 0.034, 0.4529], ["Al", 0.8843, 0.7489, 0.6616], ["O", 0.2598, 0.8144, 0.665], ["O", 0.3366, 0.7559, 0.7514], ["O", 0.5558, 0.6563, 0.826], ["Al", 0.8794, 0.2959, 0.5699], ["Ga", 0.4904, 0.8699, 0.7175], ["Ga", 0.6423, 0.4338, 0.5591], ["Ga", 0.0635, 0.2232, 0.8838], ["O", 0.0746, 0.7399, 0.7663], ["O", 0.0467, 0.3042, 0.7071], ["O", 0.4325, 0.9888, 0.5782], ["Al", 0.3704, 0.4363, 0.6898], ["Ga", 0.8931, 0.5523, 0.3078], ["O", 0.9077, 0.9693, 0.5296], ["O", 0.529, 0.84, 0.6487], ["O", 0.2614, 0.2609, 0.704], ["O", 0.6936, 0.2018, 0.8436], ["Al", 0.9673, 0.9901, 0.8072], ["Al", 0.6416, 0.2719, 0.3646], ["O", 0.4025, 0.2673, 0.4705], ["O", 0.0746, 0.6193, 0.3104], ["O", 0.0491, 0.9022, 0.4505], ["O", 0.8313, 0.1094, 0.3352], ["O", 0.1111, 0.7289, 0.4191], ["Al", 0.1586, 0.6076, 0.5468], ["O", 0.3046, 0.1005, 0.3088], ["Ga", 0.6987, 0.1986, 0.6703], ["O", 0.8471, 0.0245, 0.4408], ["O", 0.5208, 0.4936, 0.7293], ["O", 0.6017, 0.5035, 0.5038], ["Al", 0.3734, 0.9694, 0.6423], ["O", 0.467, 0.1276, 0.3931], ["O", 0.6658, 0.3636, 0.427], ["O", 0.2391, 0.1866, 0.5741], ["O", 0.094, 0.0757, 0.8557], ["O", 0.0791, 0.8614, 0.3475], ["Ga", 0.0153, 0.3588, 0.4676], ["O", 0.9873, 0.9933, 0.2886], ["O", 0.4947, 0.2558, 0.2288], ["O", 0.8296, 0.2925, 0.7607], ["O", 0.8619, 0.809, 0.7989], ["Ga", 0.445, 0.5004, 0.7928], ["O", 0.6027, 0.2983, 0.6937], ["O", 0.8196, 0.8124, 0.3727], ["O", 0.8753, 0.1947, 0.2463], ["O", 0.5874, 0.1264, 0.3114], ["O", 0.4629, 0.4094, 0.6399], ["Al", 0.9614, 0.3944, 0.7152], ["Al", 0.2606, 0.1685, 0.5083], ["O", 0.5545, 0.6583, 0.3357], ["Ga", 0.7121, 0.9018, 0.6679], ["O", 0.5978, 0.5545, 0.4067], ["O", 0.5888, 0.1673, 0.4941], ["Al", 0.0963, 0.7334, 0.691], ["Ga", 0.8467, 0.8047, 0.2967], ["O", 0.5501, 0.3582, 0.3342], ["Al", 0.2737, 0.5227, 0.4414], ["O", 0.5982, 0.8868, 0.3934], ["Al", 0.7113, 0.3275, 0.7942], ["Al", 0.7528, 0.2898, 0.4644], ["O", 0.7068, 0.8212, 0.2669], ["O", 0.7916, 0.0888, 0.6777], ["O", 0.338, 0.5689, 0.6628], ["Al", 0.1542, 0.7538, 0.3506], ["O", 0.53, 0.2168, 0.7867], ["O", 0.3459, 0.1068, 0.6568], ["Al", 0.4345, 0.6865, 0.613], ["O", 0.4027, 0.5255, 0.4795], ["Al", 0.5591, 0.6325, 0.5127], ["O", 0.1156, 0.1735, 0.4925], ["O", 0.0902, 0.5642, 0.7089], ["Al", 0.5042, 0.108, 0.8425], ["O", 0.2267, 0.2897, 0.912], ["O", 0.5131, 0.0411, 0.6953], ["Al", 0.4467, 0.1403, 0.4582], ["Ga", 0.6922, 0.8077, 0.7978], ["O", 0.507, 0.2581, 0.5745], ["O", 0.3363, 0.8694, 0.3518], ["O", 0.401, 0.1672, 0.8815], ["O", 0.6375, 0.8546, 0.7375], ["O", 0.28, 0.0306, 0.7472], ["Ga", 0.1474, 0.052, 0.6992], ["Ga", 0.8392, 0.1777, 0.8207], ["O", 0.1284, 0.2541, 0.3093], ["Al", 0.9902, 0.6131, 0.4659], ["O", 0.0201, 0.4778, 0.5796], ["Al", 0.9489, 0.7759, 0.4013], ["Al", 0.6478, 0.7486, 0.3964], ["Ga", 0.1564, 0.2779, 0.7609], ["Ga", 0.444, 0.8706, 0.5285], ["O", 0.7217, 0.5205, 0.6202], ["Al", 0.7401, 0.5366, 0.4222], ["O", 0.3528, 0.3917, 0.3896], ["Al", 0.6301, 0.4716, 0.6823], ["O", 0.2885, 0.0317, 0.4922], ["O", 0.6229, 0.9438, 0.5253], ["O", 0.3851, 0.3996, 0.2856], ["O", 0.9828, 0.6759, 0.6355], ["O", 0.8579, 0.6045, 0.3717], ["Al", 0.7546, 0.9301, 0.4991], ["Al", 0.4198, 0.8255, 0.4034], ["Al", 0.4271, 0.2681, 0.2858], ["O", 0.789, 0.8167, 0.6421], ["O", 0.3673, 0.8711, 0.4638], ["O", 0.7869, 0.4971, 0.8062], ["O", 0.7085, 0.1813, 0.598], ["Al", 0.2729, 0.2105, 0.8639], ["O", 0.8586, 0.3695, 0.6608], ["O", 0.975, 0.2239, 0.5952], ["O", 0.0343, 0.2723, 0.8171], ["Al", 0.7493, 0.0525, 0.3942], ["H", 0.5824, 0.3314, 0.2212], ["H", 0.5904, 0.7147, 0.3034], ["H", 0.2868, 0.3684, 0.2863], ["H", 0.6911, 0.7849, 0.2322], ["H", 0.4647, 0.9221, 0.894], ["H", 0.6069, 0.0304, 0.9164], ["H", 0.8805, 0.242, 0.9223], ["H", 0.3982, 0.144, 0.9178]]}, "structure_after_r2scan": {"lattice_angstrom": [[11.424, 0.0, 0.0], [-5.712, 9.894, 0.0], [0.0, 0.0, 25.754]], "sites_fractional": [["W", 0.2071, 0.6525, 0.0758], ["Se", 0.8759, 0.3225, 0.011], ["Se", 0.8742, 0.3206, 0.1402], ["W", 0.3743, 0.9861, 0.0751], ["Se", 0.0415, 0.6545, 0.0109], ["Se", 0.0413, 0.6538, 0.1409], ["W", 0.2087, 0.1541, 0.0756], ["Se", 0.8746, 0.8199, 0.0111], ["Se", 0.8752, 0.8208, 0.1411], ["W", 0.3739, 0.4869, 0.0754], ["Se", 0.0411, 0.1528, 0.0115], ["Se", 0.0414, 0.1538, 0.1407], ["W", 0.5416, 0.8205, 0.0755], ["Se", 0.2078, 0.4868, 0.0105], ["Se", 0.2076, 0.4865, 0.1409], ["W", 0.542, 0.3211, 0.0764], ["Se", 0.2079, 0.9874, 0.0105], ["Se", 0.2094, 0.9878, 0.1406], ["W", 0.7083, 0.6539, 0.0761], ["Se", 0.3765, 0.3208, 0.0112], ["Se", 0.3741, 0.3212, 0.1403], ["W", 0.874, 0.9863, 0.0759], ["Se", 0.5418, 0.6534, 0.0109], ["Se", 0.5407, 0.6537, 0.1405], ["W", 0.7094, 0.153, 0.0747], ["Se", 0.3734, 0.8184, 0.0109], ["Se", 0.3744, 0.8201, 0.1403], ["W", 0.8748, 0.4883, 0.0756], ["Se", 0.5414, 0.1559, 0.0111], ["Se", 0.5433, 0.1508, 0.1389], ["W", 0.0418, 0.8209, 0.0759], ["Se", 0.7075, 0.4876, 0.0111], ["Se", 0.709, 0.4876, 0.1411], ["W", 0.0418, 0.3208, 0.0757], ["Se", 0.7081, 0.9855, 0.0102], ["Se", 0.7079, 0.9874, 0.1406], ["O", 0.5163, 0.0103, 0.9058], ["Al", 0.4432, 0.1566, 0.7251], ["Al", 0.1826, 0.8624, 0.4703], ["Al", 0.2515, 0.5965, 0.7185], ["Al", 0.4149, 0.0426, 0.3346], ["Al", 0.9636, 0.1754, 0.662], ["O", 0.8118, 0.001, 0.82], ["Al", 0.1251, 0.0298, 0.3284], ["O", 0.3205, 0.3203, 0.8106], ["O", 0.0381, 0.8641, 0.6912], ["Al", 0.1756, 0.2871, 0.371], ["Al", 0.4602, 0.4308, 0.4481], ["O", 0.7789, 0.403, 0.5449], ["Ga", 0.8765, 0.5059, 0.6111], ["O", 0.7899, 0.6153, 0.7114], ["Ga", 0.0262, 0.1037, 0.5715], ["Ga", 0.25, 0.8703, 0.7788], ["O", 0.1036, 0.7157, 0.5154], ["O", 0.8901, 0.1818, 0.9006], ["O", 0.5356, 0.6625, 0.5749], ["O", 0.3226, 0.7105, 0.5672], ["O", 0.1111, 0.1133, 0.3865], ["O", 0.9143, 0.4439, 0.4495], ["Ga", 0.8746, 0.6605, 0.777], ["Al", 0.369, 0.2435, 0.6164], ["Al", 0.765, 0.2006, 0.2953], ["Al", 0.5631, 0.1477, 0.5608], ["O", 0.7874, 0.3598, 0.3185], ["O", 0.1594, 0.5117, 0.494], ["O", 0.1233, 0.3674, 0.4158], ["O", 0.3319, 0.6556, 0.4006], ["Al", 0.9558, 0.1397, 0.2875], ["O", 0.2843, 0.4811, 0.7534], ["O", 0.8604, 0.6576, 0.4628], ["O", 0.0342, 0.0752, 0.646], ["O", 0.7224, 0.1907, 0.4083], ["O", 0.6589, 0.7651, 0.4689], ["O", 0.3859, 0.9421, 0.8242], ["O", 0.046, 0.0825, 0.7537], ["O", 0.8387, 0.6583, 0.2701], ["O", 0.8596, 0.2405, 0.5038], ["Al", 0.4919, 0.4834, 0.3437], ["Al", 0.01, 0.0388, 0.4449], ["Al", 0.8783, 0.748, 0.6632], ["O", 0.2541, 0.8152, 0.6658], ["O", 0.3311, 0.7548, 0.7513], ["O", 0.5528, 0.6587, 0.8246], ["Al", 0.874, 0.2948, 0.5698], ["Ga", 0.4853, 0.871, 0.7183], ["Ga", 0.6348, 0.4325, 0.559], ["Ga", 0.0654, 0.2261, 0.8851], ["O", 0.0702, 0.7395, 0.7668], ["O", 0.0416, 0.3048, 0.7081], ["O", 0.4269, 0.9881, 0.5787], ["Al", 0.3651, 0.4364, 0.69], ["Ga", 0.8877, 0.5516, 0.3084], ["O", 0.8856, 0.9613, 0.5402], ["O", 0.5235, 0.8393, 0.6497], ["O", 0.256, 0.2611, 0.7042], ["O", 0.6906, 0.2016, 0.8449], ["Al", 0.9652, 0.9913, 0.809], ["Al", 0.6379, 0.2722, 0.3653], ["O", 0.3915, 0.2675, 0.4705], ["O", 0.0696, 0.6194, 0.3104], ["O", 0.0452, 0.9049, 0.449], ["O", 0.8316, 0.1127, 0.337], ["O", 0.1047, 0.7301, 0.4185], ["Al", 0.1526, 0.6067, 0.5467], ["O", 0.3034, 0.1021, 0.3075], ["Ga", 0.6925, 0.199, 0.6699], ["O", 0.8453, 0.024, 0.4419], ["O", 0.5165, 0.4942, 0.7291], ["O", 0.5961, 0.5034, 0.5035], ["Al", 0.3672, 0.9695, 0.6426], ["O", 0.4601, 0.1287, 0.3934], ["O", 0.6598, 0.3638, 0.4279], ["O", 0.2298, 0.1861, 0.5744], ["O", 0.0932, 0.0776, 0.8568], ["O", 0.0766, 0.8627, 0.3466], ["Ga", 0.0093, 0.3566, 0.4669], ["O", 0.985, 0.9956, 0.2876], ["O", 0.4971, 0.2511, 0.2293], ["O", 0.8288, 0.2961, 0.763], ["O", 0.8589, 0.8106, 0.7993], ["Ga", 0.4414, 0.501, 0.7928], ["O", 0.5961, 0.2967, 0.6934], ["O", 0.8182, 0.8153, 0.3729], ["O", 0.8668, 0.1918, 0.2467], ["O", 0.5848, 0.126, 0.3131], ["O", 0.4565, 0.4086, 0.6399], ["Al", 0.9561, 0.3948, 0.7161], ["Al", 0.2501, 0.1653, 0.5087], ["O", 0.552, 0.6608, 0.336], ["Ga", 0.7071, 0.9043, 0.6689], ["O", 0.5942, 0.5558, 0.4067], ["O", 0.5812, 0.1681, 0.4943], ["Al", 0.0907, 0.7329, 0.6915], ["Ga", 0.8436, 0.8074, 0.2963], ["O", 0.5476, 0.3594, 0.3343], ["Al", 0.2682, 0.5231, 0.4414], ["O", 0.5948, 0.8878, 0.394], ["Al", 0.7085, 0.3278, 0.7962], ["Al", 0.7469, 0.2909, 0.4659], ["O", 0.704, 0.8275, 0.269], ["O", 0.7862, 0.0913, 0.6778], ["O", 0.333, 0.569, 0.6629], ["Al", 0.1511, 0.7544, 0.3502], ["O", 0.5283, 0.2149, 0.7869], ["O", 0.339, 0.1062, 0.6569], ["Al", 0.4298, 0.6872, 0.6132], ["O", 0.3988, 0.5279, 0.4788], ["Al", 0.5548, 0.6335, 0.5126], ["O", 0.1012, 0.1619, 0.4923], ["O", 0.0852, 0.5641, 0.7092], ["Al", 0.5019, 0.106, 0.8435], ["O", 0.23, 0.2943, 0.9121], ["O", 0.5066, 0.0407, 0.6955], ["Al", 0.4405, 0.1438, 0.4583], ["Ga", 0.6907, 0.8122, 0.7983], ["O", 0.4989, 0.2568, 0.5745], ["O", 0.3326, 0.8705, 0.352], ["O", 0.4002, 0.1669, 0.8816], ["O", 0.6352, 0.8628, 0.7391], ["O", 0.2751, 0.031, 0.7476], ["Ga", 0.1415, 0.0517, 0.7001], ["Ga", 0.8393, 0.1809, 0.8231], ["O", 0.1244, 0.2603, 0.3067], ["Al", 0.9854, 0.6126, 0.4655], ["O", 0.0121, 0.4779, 0.5792], ["Al", 0.9458, 0.7757, 0.4006], ["Al", 0.6462, 0.7504, 0.3966], ["Ga", 0.1525, 0.2781, 0.7617], ["Ga", 0.437, 0.8701, 0.5282], ["O", 0.7149, 0.5174, 0.6204], ["Al", 0.7352, 0.5373, 0.4229], ["O", 0.3501, 0.3954, 0.3881], ["Al", 0.6245, 0.4704, 0.6825], ["O", 0.2833, 0.0318, 0.4927], ["O", 0.6151, 0.9436, 0.5238], ["O", 0.3873, 0.4028, 0.2839], ["O", 0.976, 0.6746, 0.6364], ["O", 0.8531, 0.6041, 0.3723], ["Al", 0.7509, 0.9302, 0.5008], ["Al", 0.4163, 0.8264, 0.4033], ["Al", 0.428, 0.2703, 0.2845], ["O", 0.7756, 0.8087, 0.6463], ["O", 0.3604, 0.87, 0.4635], ["O", 0.7823, 0.4979, 0.8079], ["O", 0.7025, 0.1821, 0.5979], ["Al", 0.2734, 0.2123, 0.8644], ["O", 0.8529, 0.3698, 0.6616], ["O", 0.972, 0.2273, 0.5962], ["O", 0.0343, 0.2741, 0.8181], ["Al", 0.746, 0.0539, 0.3954], ["H", 0.5854, 0.3254, 0.2212], ["H", 0.5872, 0.7187, 0.3039], ["H", 0.2916, 0.3778, 0.2817], ["H", 0.6895, 0.8027, 0.2328], ["H", 0.4612, 0.9154, 0.8968], ["H", 0.6031, 0.0273, 0.9186], ["H", 0.8792, 0.2395, 0.9256], ["H", 0.3982, 0.1467, 0.9183]]}, "definitions": "The barrier for holes is the channel's valence edge less the insulator's, and that for electrons is the insulator's conduction edge less the channel's. By our own rule, the glass's valence edge passes over one filled level for every 20 anions, which in oxides usually puts it 0.2 to 0.7 eV under the highest, and with nitrogen can put it further. Its conduction edge passes over up to as many empty levels that are spread over fewer than ten atoms.", "run_times": ["r²SCAN and HSE06 on the channel in our DFT code, 2 runs (3 to 12 atoms): 24 to 45 s each on 16 vCPUs (AMD EPYC, Intel Xeon).", "melt, quench and vibrations of the glass with PET-MAD, 6 runs (125 atoms): 1,809 to 3,033 s each on 4 vCPUs (AMD EPYC, Intel Xeon).", "r²SCAN relaxation of the glass in our DFT code, 6 runs (125 atoms): 130 to 569 s each on 16 vCPUs (AMD EPYC).", "levels of the glass in our DFT code, once with HSE06 and twice with dielectric-dependent PBE0, 6 runs (125 atoms): 205 to 572 s each on 16 vCPUs (AMD EPYC, Intel Xeon).", "melt and quench of the film with PET-MAD, 16 runs (162 atoms): 1,930 to 3,237 s each on 4 vCPUs (AMD EPYC).", "relaxation of the sheet on the film with PET-MAD and D3, 16 runs (198 atoms): 364 to 980 s each on 4 vCPUs (AMD EPYC).", "r²SCAN+rVV10 relaxation of the stack in our DFT code, 16 runs (198 atoms): 70 to 210 s each on 16 vCPUs (AMD EPYC, Intel Xeon)."]}